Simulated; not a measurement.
{"formula": "Ti3NiAl2N", "space_group": "Fd-3m", "property": "surface energy and work function", "of": {"face": "(1 1 1)", "terminations": ["3 Al, with 3 Ti at 0.12 Å beneath it as cut", "3 Ti, with NiN3 at 0.39 Å beneath it as cut"]}, "method": {"name": "r²SCAN on a slab", "program": "dft", "known_error": "In our r²SCAN tests, work functions were 0.2 eV too low on average and up to 0.7 (37 faces of 16 crystals), and five elements' mean surface energies within 21% of measurement; compounds' are untested."}, "notes": ["The slab has no spin, so any moment that Ni would take up at the face is left out.", "The surface stress is rough: in our test on one face of a metal, it went from 0.8 to 1.9 N/m with the mesh and the thickness.", "The cut breaks 21.6 Ti–Al (2.69 to 2.94 Å), 21.6 Ti–Ti (2.97 to 3.01 Å), 5.4 Ni–Al (2.44 Å), 5.4 Ti–N (2.11 Å) and 5.4 Ti–Ni (2.93 Å) bonds per nm², for the two new faces together.", "The slab's two sides differ, so its energy and stress are their means, and any pair of numbers is in the order of the terminations.", "The slab is bare and stoichiometric. A learned potential (PET-OMat) chose its cut and starting positions, from which r²SCAN relaxed it, with its middle held. A reconstruction may have been missed, and no other thickness was tried."], "values": {"mean_surface_energy_J_per_m2": 2.22, "work_function_eV": [4.37, 3.67], "mean_tensile_surface_stress_averaged_over_directions_N_per_m": 2.6, "outer_atoms_move_out_from_slab_middle_A": [{"Al": 0.08}, {"Ti": -0.1}]}, "structure": {"origin_choice": 2, "cell": {"a": 11.318}, "sites": [["Ti", "48f", 0.4397, 0.125, 0.125], ["Ni", "16c", 0, 0, 0], ["Al", "32e", 0.2074, 0.2074, 0.2074], ["N", "16d", 0.5, 0.5, 0.5]], "relaxed_in": "r²SCAN", "starting_structure": "a measured one from the Crystallography Open Database", "slab": {"atoms": 56, "thickness_A": 13.1, "surface_cell": {"a": 8.0, "b": 8.0, "gamma": 120.0}}}, "ground_state": {"method": "r²SCAN", "program": "dft", "energy_above_hull_meV_per_atom": 0, "magnetic_order": "none"}, "run_times": {"this_property": ["The learned potential PET-OMat, first guess at the structure, which DFT may not use (28 atoms): 11 s on 4 vCPUs (AMD EPYC).", "The learned potential PET-OMat, screening and relaxations of candidate slabs, 4 runs: from 78 s (at most 112 atoms, 1 face) to 3.5 min (at most 112 atoms, 5 faces) on 16 vCPUs, summing to 7.8 min.", "r²SCAN relaxation in a fixed cell (56 atoms, 25 k-points, cell with vacuum, 5 steps): 4.5 min on 4 vCPUs (Intel Xeon Platinum 8259CL).", "r²SCAN relaxation in a fixed cell, 4 runs (cell with vacuum): from 46 s (56 atoms, 25 k-points, 5 steps) to 3.6 min (84 atoms, 20 k-points, 5 steps) on 16 vCPUs (Intel Xeon), summing to 7.7 min.", "r²SCAN single point, 3 runs: from 1.9 min (56 atoms, 49 k-points, cell with vacuum) to 9.0 min (28 atoms, 595 k-points) on 4 vCPUs (Intel Xeon), summing to 13 min.", "r²SCAN single point, 5 runs: from 56 s (56 atoms, 49 k-points, cell with vacuum) to 2.3 min (84 atoms, 35 k-points, cell with vacuum) on 16 vCPUs (Intel Xeon), summing to 7.0 min.", "Together these used 7.2 vCPU-hours.", "These runs were for 5 cuts of its faces together."]}}